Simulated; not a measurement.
{"formula": "Ti4Ni3Ga", "space_group": "R-3m", "property": "plasma frequency and Fermi velocity", "method": {"name": "r²SCAN", "program": "The DFT code and BoltzTraP2 26.3.1", "known_error": "In our tests on 28 metals, its plasma frequencies missed the measured ones by 13% in the median and were mostly too high, most of all in the magnets Fe and FeSn, at 1.7 and 2.6 times the measured."}, "notes": ["BoltzTraP2 interpolated the bands from 765 irreducible k-points. The sums over the Fermi surface are at 300 K, without spin–orbit coupling. The plasma frequency is Drude's, unscreened. All electrons are taken to have one mean free path λ, which isn't calculated. Correlations that make electrons heavier are left out.", "These are the figures of the magnetic order that is given, and can change much with that order.", "The remaining notes are on the crystal's structure and ground state.", "r²SCAN can give a metal moments that are too large, or that the real one lacks, and can choose the wrong order."], "values": {"plasma_frequency_eV": 2.3, "rms_fermi_velocity_1e5_m_per_s": 1.62, "resistivity_times_mean_free_path_1e-16_ohm_m2": 17.1, "lowest_plasma_frequency_eV": 1.58, "highest_plasma_frequency_eV": 2.59, "resistivity_times_mean_free_path_along_best_axis_1e-16_ohm_m2": 13.6, "resistivity_times_mean_free_path_along_worst_axis_1e-16_ohm_m2": 35.4}, "structure": {"cell": {"a": 4.302, "c": 20.944}, "sites": [["Ti", "6c", 0, 0, 0.1171], ["Ti", "6c", 0, 0, 0.3686], ["Ni", "3a", 0, 0, 0], ["Ni", "6c", 0, 0, 0.2359], ["Ga", "3b", 0, 0, 0.5]], "relaxed_in": "r²SCAN", "starting_structure": "a calculated one from the Alexandria database"}, "ground_state": {"method": "r²SCAN", "program": "dft", "energy_above_hull_meV_per_atom": 70, "magnetic_order": "antiferromagnetic"}, "notes_on_the_results": {"notes": ["The plasma frequency is 2.59 eV in the ab plane and 1.58 along c, with a root mean square of 2.30. On their own k-mesh, these sums have 1.08 states per eV and atom at the Fermi level.", "The resistivity times λ is 13.6 × 10⁻¹⁶ Ω m² in the ab plane and 35.4 along c, with a harmonic mean of 17.1."]}, "run_times": {"this_property": ["r²SCAN single point with band energies, 8 runs (16 atoms, 432 k-points, spin-polarised): from 24 s (bands at 49 k-points) to 73 s (bands at 320 k-points) on 16 vCPUs (AMD EPYC), summing to 7.1 min.", "BoltzTraP2, band interpolation and Boltzmann transport, 4 runs (16 atoms, 20 bands): from 5 s (49 irreducible k-points) to 10 s (765 irreducible k-points) on 4 vCPUs (AMD EPYC), summing to 26 s.", "Together these used 1.9 vCPU-hours."]}}